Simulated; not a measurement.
{"formula": "ZrSe2", "space_group": "R-3m", "property": "large polarons", "method": {"name": "r²SCAN+rVV10, by Fröhlich's model and Feynman's solution of it, from the band masses, the Born charges and the vibrations at Γ, with the response to a field in r²SCAN", "program": "dft", "known_error": "In our tests on six simple semiconductors and halides, the electrons' coupling lay within 20% of the value that follows from measurements in five (listed by Devreese, arXiv:cond-mat/0004497) and was half of it in CuCl (whose measured phonon we took from memory), and holes, edges of d or f bands and compounds of Pb, Bi or Po weren't tested."}, "notes": ["Spin–orbit coupling is left out. Where an edge is made of the levels of Se, other than s levels, it can change that carrier's mass severalfold, and the other values change with the mass.", "Masses are in electron masses, at the polar phonons' energy from each band edge, and α is the Fröhlich coupling. The model leaves out short-range forces, which can trap a carrier whatever its α.", "Here k is in the reciprocal vectors of the cell that is given."], "caution": "Some of these results are doubtful; see the notes after them.", "structure": {"cell": {"a": 3.792, "c": 19.047}, "sites": [["Zr", "3a", 0, 0, 0], ["Se", "6c", 0, 0, 0.2511]], "relaxed_in": "r²SCAN+rVV10", "starting_structure": "a calculated one from the Alexandria database"}, "values": {"electron_frohlich_coupling": 1.17, "electron_polaron_binding_meV": 32, "electron_polaron_mass_m_e": 0.55, "hole_frohlich_coupling": 1.03, "hole_polaron_binding_meV": 27, "hole_polaron_mass_m_e": 0.43, "mean_longitudinal_polar_phonon_meV": 27}, "ground_state": {"method": "r²SCAN+rVV10", "program": "dft", "energy_above_hull_meV_per_atom": 10, "magnetic_order": "none"}, "notes_on_the_results": {"notes": ["ε∞ is 10.03 and ε₀ is 40.8, and 1/ε∞ − 1/ε₀, as a mean over directions, is 0.0721. The longitudinal polar modes that screen most lie between 21 and 32 meV.", "Electrons, at the zone-boundary point k = (0, 0.5, 1): the conductivity mass is 0.42, and α uses ⟨√m⟩² = 0.51. Summed over the polar modes, α is 1.17, and with a mean phonon of 27 meV the length √(ħ/2mω) is 16.8 Å. The polaron is bound by 31.7 meV, and its mass is 0.55. With the band's anisotropy, the coupling is taken to add to the polaron's mass as α = 1.44 would in a round band. By direction and band, the masses run from about 0.22 to 2.2 or more, so one mass stands for them only roughly.", "Holes, at Γ: the conductivity mass is 0.34, and α uses ⟨√m⟩² = 0.38, over 2 bands. Summed over the polar modes, α is 1.03, and with a mean phonon of 26 meV the length √(ħ/2mω) is 19.6 Å. The polaron is bound by 27.2 meV, and its mass is 0.43. With the band's anisotropy, the coupling is taken to add to the polaron's mass as α = 1.27 would in a round band. By direction and band, the masses run from about 0.14 to 2.2 or more, so one mass stands for them only roughly.", "With so narrow a calculated gap, ε∞ and a light band's mass can be far off, and the polarons' values with them.", "The remaining notes are on the crystal's structure and ground state.", "The crystal lies 10 meV per atom above another structure of this formula, one from the Materials Project in space group P-3m1.", "At its size, the gap in r²SCAN+rVV10 is typically 20 to 40% too narrow, by our tests, and can be under half the real one."]}, "run_times": {"this_property": ["r²SCAN+rVV10 finite-difference Γ-point phonons with their ground state (3 atoms, 256 k-points): 9 s on 16 vCPUs (AMD EPYC).", "r²SCAN DFPT permittivity and Born charges with their ground state (3 atoms, 256 k-points, 864-point k-mesh for the density and further k-points of its own for the field's response): 36 s on 4 vCPUs (AMD EPYC).", "r²SCAN+rVV10 single point with band energies, 5 runs (3 atoms, 256 k-points): from 5 s (bands at 56 k-points) to 6 s (bands at 98 k-points) on 4 vCPUs (AMD EPYC), summing to 26 s.", "Together these used 6.5 vCPU-minutes."]}}